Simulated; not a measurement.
{"property": "core-level binding energies and their shifts (XPS)", "surface": "Si(111), with one OH on each top Si atom", "species": "ZrCl4 (zirconium tetrachloride), after a reaction on the surface. It is split into Cl3Zr (bonded to the surface's O) and Cl (with no bond to the surface). Within the adsorbate 1 Zr–Cl bond opened.", "structure_from": "r²SCAN+rVV10 in our DFT code relaxed it, after a search with a learned potential. That search was for the whole adsorbate and met this product on the way, so other products may lie lower, and the barrier to it wasn't calculated. In that functional it lies at -1.54 eV from the clean slab and the free adsorbate.", "series": ["Core levels of the products of the adsorption of the compounds MCl4 on Si(111), with one OH on each top Si atom, changing the central atom M", "Core levels of the products of the adsorption of ZrCl4 on Si(111), changing how the surface is ended"], "slab": "The slab was cut from the bulk crystal, with 3 bilayers and an H-capped back. The lowest bilayer and its H are held. The best arrangements from annealing with the learned potential PET-MAD-S were at most 0.01 eV lower in DFT. Here its cell has 54 Si, 18 H, 9 O, Zr and 4 Cl in all, on 1.15 nm², which makes 0.87 of the added species per nm². The full, ordered layer is an idealised ending.", "definition": "A binding energy is the energy that takes one electron out of that atom's core shell, with the other electrons relaxed and the nuclei held, as in the main line of an X-ray photoelectron spectrum (XPS). It counts from the clean face's vacuum level, with the substrate's own lines held where they are on the clean face, as spectra are aligned in practice. A measured spectrum counts from the sample's Fermi level, and so lies several eV lower, so it's the distances between the lines here, the substrate's included, that compare with one. A shift is this line less the other, so that a positive one is a higher binding energy. Its initial-state part is the change in the depth of the shell's Kohn–Sham level without a hole, and its final-state part is the rest, which is negative where the hole is better screened. Satellites, multiplets and vibrations are left out.", "method": "Plane-wave PAW DFT in VASP 6.6.1, in r²SCAN, HSE06 and PBEsol, all on that one structure, with a cutoff of 450 eV, real-space projectors, Gaussian smearing of 0.05 eV, a shifted 2×2 mesh, and the Coulomb kernel cut off across the vacuum. The PAW files are Si_GW, H, O, Zr_sv and Cl_GW. Each energy is the difference of two self-consistent total energies, with and without the hole (ΔSCF). The hole is spherical and has no spin, and the rest of the core is frozen. The runs have no spin. The electron leaves the slab. Our own classical correction turns the thin slab, with a hole in every cell, into a thick solid with one hole. It treats the hole as a charge in a layered dielectric (after Komsa and Pasquarello, Phys. Rev. Lett. 110, 095505, 2013), whose permittivity is the slab's own answer to a field in r²SCAN. With a hole the bands' fillings are held, with few or no empty bands, so VASP's warnings of too few bands and of their order are expected. The energy is minimised until a step gains under 3 meV, or for at most 16 steps (twice, if those still gain over 30), in PBEsol from the ground state's orbitals, and then in each other functional from the last one's. That aims at the state which grows out of the ground state, though where the hole pulls an empty level down, electrons can drift into it. HSE06 took one point of that mesh, plus r²SCAN's change from there to the whole mesh. Charges are Bader's, from critic2, and count the hole's own. They're only a rough guide to a shift, since a hole makes its atom's basin swell, and the border between two atoms of one element moves easily. So a species' gain of Bader electrons overstates what the hole draws from the slab, most of all where its atom is bonded to the surface. A bond here is a distance within about 0.4 Å of the sum of two covalent radii.", "scale": "The calculation gives only differences, so each functional is made to match one measured line of each element, which no shift depends on: Zr 3d5/2 at 178.8 eV from the Fermi level in zirconium (as given by the X-Ray Data Booklet), with HSE06 made to match r²SCAN on ZrCl4 gas instead; Cl 2p3/2 at 207.39 eV in HCl gas (as given by Beach, 1985); O 1s at 539.9 eV in H2O gas (as given by Ozaki et al., 2016); Si 2p3/2 at 107.1 eV in SiH4 gas (our estimate from the 107.3 eV that Ozaki et al., 2016 give for Si 2p, which we take for the doublet's centre). ", "known_errors": "Our lab check was on bare and ended faces of Si, Ge, diamond and SiC, small organic molecules on Si and Ge, and bare III–V faces. r²SCAN missed 31 measured shifts between two lines of one element in one sample by 0.12 eV on average, or 25% of their mean size (HSE06 by 0.12 eV and PBEsol by 0.14 eV), and by 0.6 at most, and had the right sign in 24 of the 25 of 0.2 eV or more. It missed 6 distances between lines of unlike elements by 0.17 eV on average, or 0.06% (HSE06 by 0.16 eV and PBEsol by 0.24 eV), and by 0.3 at most. In a change of those from one species or surface to another it missed by 0.23 eV, or 25% of the changes' mean size. That met our own marks. It had no case like this one, with such a species on this sort of substrate, so these values' errors may be larger. A transition metal's own line in a compound is less sure: r²SCAN missed 6 measured shifts of Ti, Cr, Fe and Co between gases by 0.45 eV on average, or 18% (HSE06 by 0.30 eV). The scale of Zr is set in a metallic crystal, and carries over to other materials less well. On such scales r²SCAN's binding energies of gases were off from measurements by -0.1 to +0.1 eV for Sn, -1.2 to -0.3 eV for Ti, -1.1 to -0.3 eV for Cr, +0.3 to +0.4 eV for Fe and +0.2 to +0.9 eV for Co (at most 0.3%), and no other element was tested. A distance between such a line and another element's has that error too, and shifts between like compounds should be surer. On the molecules by which we chose the PAW files, r²SCAN's shifts differed on average from those of all-electron PySCF, whose whole core relaxes, by 0.05 eV for Zr (2%; 4 molecules; 0.05 eV in the final-state part alone), 0.09 eV for Cl (3%; 7 molecules; 0.03 eV in the final-state part alone), 0.03 eV for O (2%; 8 molecules; 0.05 eV in the final-state part alone) and 0.18 eV for Si (7%; 6 molecules; 0.11 eV in the final-state part alone). In tests on a few insulators and semiconductors, a line moved by 0.03 eV on average and 0.16 at most with the holes twice as far apart, at the same coverage (21 holes, in PBEsol); by 0.03 eV on average and 0.10 at most with a thicker slab (9 holes, in PBEsol); by 0.01 eV on average and 0.08 at most with a finer k-mesh (15 holes, in PBEsol); by 0.03 eV on average and 0.13 at most with a cutoff of 600 eV and exact projectors (9 holes, in r²SCAN). No shift of a surface species from a free molecule was checked against measurements, and such a one also has the error of the face's vacuum level. The lines are for this coverage, and include the field of the species in the other cells. In three PBEsol tests outside metals, a quarter of the coverage moved a line by 0.14 to 0.37 eV, or 14 to 27% of the species' change to the vacuum level. A line also depends on its structure: bonds 0.02 Å shorter moved one molecule's Hf 4f by 0.22 eV.", "substrate": {"about": "Its own lines are of a hole on one atom near the clean slab's middle, which is only 5 Å under its outermost atoms, moved by their initial-state shifts to the mean of that element's atoms there.", "binding_energy_eV": {"Si 2p3/2": {"r²SCAN": 103.62, "HSE06": 103.79, "PBEsol": 103.75}}, "electronic_permittivity_in_the_slab's_middle_in_r²SCAN": 10.9, "change_of_the_vacuum_level_from_the_clean_face's_in_r²SCAN_eV": 1.48}, "lines": [{"line": "Zr 3d5/2", "atom": "Zr1", "which_is": "Zr in Cl3Zr, bonded to 3 Cl, and to 3 O of the surface", "atoms_like_it_with_itself": 1, "bond_lengths_ang": {"Cl": [2.34, 2.34, 2.42], "surface O": [2.18, 2.34, 2.34]}, "height_over_the_clean_face's_outermost_heavy_atom_ang": 1.3, "rerun": "So r²SCAN and HSE06 were run again from r²SCAN's own ground state, which stops sooner, with less of that transfer, and those are the values here. Where a transfer is real, the first value may be the better one. PBEsol's correction for the images takes the new dipole too. At first r²SCAN gave 186.73 eV.", "doubt": "Its energy was slow to settle, probably as electrons drifted into a level that the hole pulls down. So every functional's value may include some or all of that transfer, and a measured line may be split, or lie higher. ", "binding_energy_eV": {"r²SCAN": 186.99, "HSE06": 187.04, "PBEsol": 186.5}, "shifts": [{"from": "free ZrCl4's Zr bonded to 4 Cl", "eV": {"r²SCAN": -2.36, "HSE06": -2.31, "PBEsol": -2.46}, "initial-state_part_in_r²SCAN_eV": -0.81, "final-state_part_in_r²SCAN_eV": -1.55}], "in_r²SCAN": {"bader_charge_without_and_with_the_hole_e": [2.5, 2.41], "species'_gain_of_bader_electrons_with_the_hole": 0.42, "correction_for_the_hole's_images_already_included_eV": 3.01}}, {"line": "Cl 2p3/2", "atom": "Cl2", "which_is": "Cl in Cl3Zr, bonded to Zr", "atoms_like_it_with_itself": 3, "bond_lengths_ang": {"Zr": [2.34]}, "height_over_the_clean_face's_outermost_heavy_atom_ang": 2.6, "binding_energy_eV": {"r²SCAN": 203.13, "HSE06": 203.15, "PBEsol": 203.16}, "shifts": [{"from": "free ZrCl4's Cl bonded to Zr", "eV": {"r²SCAN": -2.86, "HSE06": -2.87, "PBEsol": -2.85}, "initial-state_part_in_r²SCAN_eV": -1.57, "final-state_part_in_r²SCAN_eV": -1.29}], "in_r²SCAN": {"bader_charge_without_and_with_the_hole_e": [-0.57, 0.1], "species'_gain_of_bader_electrons_with_the_hole": 0.19, "correction_for_the_hole's_images_already_included_eV": 3.21}}, {"line": "Cl 2p3/2", "atom": "Cl3", "which_is": "Cl (which has no bond to the surface)", "atoms_like_it_with_itself": 1, "hydrogen_bonds": ["accepted from O, 2.09 Å from the H", "accepted from O, 2.10 Å from the H", "accepted from O, 1.74 Å from the H"], "height_over_the_clean_face's_outermost_heavy_atom_ang": 1.3, "binding_energy_eV": {"r²SCAN": 202.09, "HSE06": 202.02, "PBEsol": 202.17}, "shifts": [{"from": "free ZrCl4's Cl bonded to Zr", "eV": {"r²SCAN": -3.91, "HSE06": -4.01, "PBEsol": -3.84}, "initial-state_part_in_r²SCAN_eV": -2.57, "final-state_part_in_r²SCAN_eV": -1.34}], "in_r²SCAN": {"bader_charge_without_and_with_the_hole_e": [-0.69, 0.06], "species'_gain_of_bader_electrons_with_the_hole": 0.21, "correction_for_the_hole's_images_already_included_eV": 2.95}}, {"line": "O 1s", "atom": "O4", "which_is": "surface O bonded to H and Si, and to Zr of the species", "atoms_like_it_with_itself": 1, "bond_lengths_ang": {"H": [1.07], "Si": [1.72], "species Zr": [2.18]}, "hydrogen_bonds": ["donated to Cl, 1.74 Å from the H"], "height_over_the_clean_face's_outermost_heavy_atom_ang": 0.0, "binding_energy_eV": {"r²SCAN": 536.43, "HSE06": 536.43, "PBEsol": 536.38}, "in_r²SCAN": {"bader_charge_without_and_with_the_hole_e": [-1.48, -0.9], "correction_for_the_hole's_images_already_included_eV": 2.79}}, {"line": "O 1s", "atom": "O5", "which_is": "surface O bonded to H and Si, and to Zr of the species", "atoms_like_it_with_itself": 2, "bond_lengths_ang": {"H": [0.97], "Si": [1.73], "species Zr": [2.34]}, "height_over_the_clean_face's_outermost_heavy_atom_ang": -0.1, "binding_energy_eV": {"r²SCAN": 537.35, "HSE06": 537.37, "PBEsol": 537.24}, "in_r²SCAN": {"bader_charge_without_and_with_the_hole_e": [-1.46, -0.92], "correction_for_the_hole's_images_already_included_eV": 2.76}}], "agreement_of_the_functionals": {"shifts_whose_sign_they_agree_on": 3, "shifts_whose_sign_they_disagree_on": 0, "their_mean_span": "0.11 eV, or 4% of the shifts' mean size"}, "clean_face's_top_atoms'_binding_energies_in_r²SCAN_eV": ["O bonded to H and Si, 0.0 Å deep: 536.43"], "structure": {"about": "In Å, with z along the outward normal. The atoms with lines are numbered, and the rest of the species and the slab's nearest atoms follow.", "cell_ang": [[11.531, 0.0, 0.0], [-5.766, 9.986, 0.0], [0.0, 0.0, 23.0]], "atoms": ["Zr1 0.00 0.00 0.00", "Cl2 -1.80 0.82 1.24", "Cl3 0.04 4.16 -0.03", "O4 0.01 1.70 -1.37", "O5 1.60 -0.95 -1.42", "Cl 0.00 -2.27 0.85", "Cl 1.79 0.82 1.25", "H 2.20 -1.48 -0.87", "H 0.02 2.60 -0.79", "Si 0.01 2.15 -3.03", "Si 1.89 -1.07 -3.12", "H 1.59 5.36 -0.73", "H -1.54 5.35 -0.73", "H -0.01 -3.95 -0.74", "O -1.59 -0.95 -1.43", "H -2.18 -1.50 -0.88", "O 2.24 5.81 -1.32", "O -2.21 5.79 -1.31", "Si 0.01 0.02 -3.96", "O 0.00 -4.70 -1.35", "Si 1.91 -3.32 -3.79", "Si 3.86 0.03 -3.77", "Si 1.93 3.36 -3.68", "Si -1.92 3.36 -3.68", "O -3.95 2.06 -1.32", "O 3.95 2.08 -1.32", "H -3.95 2.86 -0.78"]}, "run_times": ["the ground state of a slab in VASP, in PBEsol and then r²SCAN, with its answer to a field (86 atoms): 475 s on 16 vCPUs (Intel Xeon).", "the ground state of a slab in VASP, in PBEsol and then r²SCAN and then HSE06 (86 atoms): 570 s on 16 vCPUs (Intel Xeon).", "a core hole of a slab in VASP, in PBEsol and then r²SCAN, 5 runs (86 atoms): 302 to 605 s each on 16 vCPUs (AMD EPYC, Intel Xeon).", "a core hole of a slab in VASP, in PBEsol and then r²SCAN and then HSE06, 5 runs (86 atoms): 535 to 660 s each on 16 vCPUs (AMD EPYC, Intel Xeon).", "a core hole of a slab in VASP, in r²SCAN (86 atoms): 342 s on 16 vCPUs (Intel Xeon).", "a core hole of a slab in VASP, in r²SCAN and then HSE06 (86 atoms): 716 s on 16 vCPUs (Intel Xeon)."]}